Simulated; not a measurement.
{"formula": "K4Nb6O17", "space_group": "Pnma", "property": "a calculation that gave no result", "of": "the optical frequencies, with the atoms that move in each", "method": {"name": "lattice dynamics at Γ, starting from the crystal as relaxed in optB88-vdW", "program": "VASP 6.6.1", "in_general": "The harmonic frequencies at the zone centre of the primitive cell are calculated in the ground state's own method and magnetic order, for a metal or an insulator. They leave out the longitudinal shift, anharmonicity and the rest of the zone, so they can't show that a crystal is stable. Against 15 or more crystals' measurements, r²SCAN's and HSE06's highest frequency was typically 2 or 3% off, more if soft. Our DFT code gives the force constants, or VASP the forces on displaced atoms, from which our own scripts take them. The scripts impose the crystal's symmetry and the acoustic sum rule, and find the modes."}, "notes": ["Its times may leave out other runs that it had begun."], "structure": {"cell": {"a": 32.98, "b": 7.861, "c": 6.508}, "sites": [["K", "4c", 0.0202, 0.25, 0.2158], ["K", "4c", 0.0846, 0.25, 0.6651], ["K", "4c", 0.2172, 0.25, 0.3508], ["K", "4c", 0.2805, 0.25, 0.8476], ["Nb", "4c", 0.4052, 0.25, 0.3601], ["Nb", "4c", 0.4523, 0.25, 0.8169], ["Nb", "8d", 0.1257, 0.0067, 0.2363], ["Nb", "8d", 0.1753, 0.0022, 0.7932], ["O", "4c", 0.005, 0.25, 0.6252], ["O", "4c", 0.1199, 0.25, 0.2133], ["O", "4c", 0.1702, 0.25, 0.7766], ["O", "4c", 0.3421, 0.25, 0.2846], ["O", "4c", 0.3806, 0.25, 0.6969], ["O", "4c", 0.4298, 0.25, 0.1072], ["O", "4c", 0.4554, 0.25, 0.5126], ["O", "8d", 0.0674, 0.5115, 0.3086], ["O", "8d", 0.1083, 0.5114, 0.9117], ["O", "8d", 0.1488, 0.0035, 0.4978], ["O", "8d", 0.1798, 0.5029, 0.0925], ["O", "8d", 0.2265, 0.5244, 0.7073]], "relaxed_in": "optB88-vdW", "starting_structure": "a measured one from the Crystallography Open Database"}, "notes_on_the_results": {"notes": ["It was stopped before it finished."]}, "run_times": {"this_calculation": ["VASP, optB88-vdW forces in one displaced cell for Γ phonons, unfinished (108 atoms, 12 k-points): 4.0 h on 16 vCPUs (AMD EPYC)."]}}